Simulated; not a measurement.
{"formula": "C8H34Co4N4O18P6", "space_group": "P-1", "property": "refractive index and optical absorption", "method": {"name": "r²SCAN+rVV10 by independent particles, moved to HSE06's gap, without excitons, local fields, phonons or spin–orbit coupling", "program": "dft", "known_error": "We have no test on magnets, and in our tests on 54 other crystals with direct gaps over 1.2 eV, it missed the refractive index measured below the gap by 3% on average."}, "notes": ["The onsets share the error of HSE06's gap. In our tests on 44 magnetic insulators of 3d metals, HSE06 missed the measured gap, mostly an edge of absorption, by 0.7 eV on average, and was usually too wide.", "Coordinates of k are in the reciprocal axes of the conventional cell.", "The remaining notes are on the crystal's structure and ground state.", "Without a U, the gap in r²SCAN+rVV10 of a compound with moments on an open d shell can be several times too narrow.", "r²SCAN+rVV10 can choose the wrong magnetic order, or give one to a crystal that really has none."], "caution": "Some of these results are doubtful; see the notes after them.", "values": {"refractive_index_at_long_wavelengths": 1.54, "electronic_permittivity": 2.38, "refractive_index_at_589_nm": 1.55, "refractive_index_at_589_nm_by_polarisation": {"at 49° from a": 1.55, "at 33° from c": 1.55, "at 31° from b": 1.56}, "birefringence_at_long_wavelengths": 0.01, "birefringence_at_589_nm": 0.01, "abbe_number": 77, "onset_of_direct_absorption_at_1_per_μm_eV": 5.21, "onset_above_band_gap_eV": 0.0, "onset_of_direct_absorption_at_10_per_μm_eV": 7.91, "direct_absorption_at_589_nm_per_μm": 0, "efficiency_of_an_ideal_solar_cell_0.5_μm_thick_by_direct_absorption_percent": 0.0}, "structure": {"cell": {"a": 7.608, "b": 8.712, "c": 11.851, "alpha": 75.55, "beta": 78.46, "gamma": 69.29}, "sites": [["N", "2i", 0.0527, 0.2241, 0.1778], ["N", "2i", 0.325, 0.013, 0.4637], ["H", "2i", 0.0228, 0.2363, 0.2658], ["H", "2i", 0.0263, 0.9935, 0.7764], ["H", "2i", 0.0591, 0.6279, 0.4452], ["H", "2i", 0.0788, 0.6808, 0.9764], ["H", "2i", 0.1124, 0.03, 0.0852], ["H", "2i", 0.123, 0.5328, 0.8849], ["H", "2i", 0.1456, 0.5309, 0.2588], ["H", "2i", 0.1326, 0.2248, 0.8168], ["H", "2i", 0.17, 0.2611, 0.1426], ["H", "2i", 0.1816, 0.0826, 0.4532], ["H", "2i", 0.2224, 0.9712, 0.2153], ["H", "2i", 0.2365, 0.6888, 0.8434], ["H", "2i", 0.2689, 0.8868, 0.6348], ["H", "2i", 0.2956, 0.086, 0.6236], ["H", "2i", 0.3529, 0.9028, 0.4347], ["H", "2i", 0.3905, 0.236, 0.4233], ["H", "2i", 0.4262, 0.1393, 0.3017], ["Co", "2i", 0.4653, 0.388, 0.6623], ["Co", "2i", 0.4752, 0.7623, 0.9857], ["C", "2i", 0.0934, 0.0452, 0.1756], ["C", "2i", 0.1075, 0.6615, 0.8865], ["C", "2i", 0.3505, 0.9699, 0.5901], ["C", "2i", 0.4431, 0.1165, 0.394], ["P", "2i", 0.1554, 0.6514, 0.5262], ["P", "2i", 0.3198, 0.5141, 0.1866], ["P", "2i", 0.3131, 0.1352, 0.8524], ["O", "2i", 0.0195, 0.7931, 0.585], ["O", "2i", 0.2144, 0.4849, 0.6125], ["O", "2i", 0.2975, 0.6844, 0.1059], ["O", "2i", 0.3277, 0.6994, 0.456], ["O", "2i", 0.3209, 0.205, 0.9568], ["O", "2i", 0.3221, 0.9522, 0.8835], ["O", "2i", 0.3435, 0.3753, 0.1219], ["O", "2i", 0.475, 0.4633, 0.2659], ["O", "2i", 0.4599, 0.1659, 0.7478]], "relaxed_in": "r²SCAN+rVV10", "starting_structure": "a measured one from the Crystallography Open Database"}, "ground_state": {"method": "r²SCAN+rVV10", "program": "dft", "energy_above_hull_meV_per_atom": 114, "magnetic_order": "antiferromagnetic", "kind_of_order_is_decided_in_this_method": false}, "notes_on_the_results": {"notes": ["Every transition is moved up by 2.86 eV, which makes the least direct gap 5.21 eV, as in HSE06. That is also its band gap.", "The transition across r²SCAN+rVV10's least direct gap, at the zone-boundary point k = (0.5, 0.5, 0.5), is forbidden or nearly so: its Kane energy 2|p|²/m is under 0.01 eV. No transition at that point up to 3.0 eV higher has a mean Kane energy of 1 eV.", "Some polarisation reaches 1 per μm at 5.21 eV, and each has done so by 5.38 eV. But they don't all reach it at once until 6.82 eV.", "Up to 12 eV, the mean ε₂, smoothed by 0.1 eV, has peaks of 0.18 at 6.9 eV, 0.53 at 8.0 eV and 0.83 at 8.8 eV.", "The shift exceeds the gap that it corrects, so the strength of the absorption near the edge is uncertain. Where that absorption is strong, the index is uncertain too, even at long wavelengths. In a magnet one shift for all transitions is crude, and those within an ion's own shell, which colour many such crystals, are missing. Local fields would lower the index and the absorption most for light polarised perpendicular to its layers. In our tests on four layered semiconductors, that index less the one within the layers was 0.2 to 0.6 too high, so a large birefringence may be half the real one, and a small one many times too small or of the wrong sign.", "The remaining notes are on the crystal's structure and ground state.", "The magnetic order is undecided, since the lowest states are too close to rank with confidence.", "The gap depends on the order: in r²SCAN+rVV10 and on the same k-points, another state, with a net moment of 3.0 μB per formula unit, has a gap that is 0.09 eV narrower."]}, "run_times": {"this_property": ["HSE06 single point with band energies (74 atoms, 12 k-points, bands at 6 k-points, spin-polarised): 1.9 min on 32 vCPUs (AMD EPYC).", "r²SCAN+rVV10 single point with independent-particle optics (74 atoms, 60 k-points, 340 bands, k·p interpolation between the k-points, spin-polarised): 7.7 min on 16 vCPUs (AMD EPYC).", "r²SCAN+rVV10 single point with independent-particle optics (74 atoms, 60 k-points, 1 k-point for the optics, 115 empty bands, spin-polarised): 7.5 min on 16 vCPUs (AMD EPYC).", "Together these used 5.1 vCPU-hours."]}}